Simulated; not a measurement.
{"material": "amorphous In₅₅Hf₂₉Sn₁₆ oxide", "family": "amorphous oxide semiconductors", "design": {"base": "In", "second": "Sn", "second_percent": 16, "third": "Hf", "third_percent": 29, "fourth": null, "fourth_percent": 0}, "nominal_atomic_percent": {"Hf": 10.64, "In": 20.18, "O": 63.3, "Sn": 5.87}, "method": "One cell of this glass, which learned potentials quenched from the melt and DFT then relaxed. One cell's values scatter about the glass's. Springs kept the hot anions from pairing. So fast a quench leaves more disorder than a real glass has, and the composition may really crystallise or unmix. VASP then calculated the cells in r²SCAN+rVV10 at one k-point, without spin. A cell counts as relaxed if no force is over 0.15 eV/Å. A learned potential proposes how the ions follow a strain or a field, and directions in which it slides are pinned. That can leave one cell's modulus a fifth too high. The moduli are Voigt's averages, an upper bound. Neighbours are counted within 1.32 times the cation's usual distance to its three nearest anions, and their means are over the cations. The mean bond length averages each kind of bond's median. The formation energy is from the elements' crystals and molecules, whose runs had their own cutoff and k-meshes, with no correction. The electrons' responses are plain r²SCAN's. The spectrum is of independent electrons on a finer mesh, with the empty bands raised by HSE06's shift. Tauc's line is fitted where α is 30,000 to 200,000 per cm, and no gap is given where it ends well below the cells' lowest transitions. The index is at 633 nm, from ε∞ in a finite field, with that spectrum's dispersion.", "check_against_measurements": {"summary": "Against measurements on dense films and bulk glasses of oxides and oxynitrides, this method's mean error, and its root-mean-square error in a change, were: density 1% low and 5% (45 cases); Young's modulus 18% low and 21% (29 cases); index 1% high and 3% (34 cases); dielectric constant κ 3% low and 37% (76 cases); Tauc gap 13% low and 23% (31 cases, and 1 with no value). Over amorphous materials of all sorts, they were 1% high and 2% for 50 bond lengths, and 1% high and 13% for 53 coordination numbers. No formation energy or thermal conductivity was compared.", "properties": {"density": {"bar": "met", "least_change_taken_as_resolved": "12%"}, "Young's modulus": {"bar": "missed, with an error in a change of 21% (23% among films), against a bar of 11% and 64% for predicting no change", "least_change_taken_as_resolved": "26%"}, "refractive index": {"bar": "missed, with an error in a change of 4.1% among films, against a bar of 3.5% and 19% for predicting no change", "least_change_taken_as_resolved": "7%"}, "dielectric constant κ": {"bar": "missed, with an error in a change of 37% (45% among films), against a bar of 15% and 90% for predicting no change", "least_change_taken_as_resolved": "57%"}, "mean bond length": {"bar": "missed, with an error in a change of 2.7% among films, against a bar of 2% and 22% for predicting no change", "least_change_taken_as_resolved": "4%"}, "mean coordination number": {"bar": "missed, with an error in a change of 13% (15% among films), against a bar of 10% and 69% for predicting no change", "least_change_taken_as_resolved": "17%"}}}, "atoms_in_the_cell": {"Hf": 11, "In": 20, "O": 62, "Sn": 5}, "density_g_per_cm3": 7.759, "youngs_modulus_gpa": 124.647, "mean_coordination": 6.056, "mean_bond_length_angstrom": 2.133, "formation_energy_ev_per_atom": -2.411, "bulk_modulus_gpa": 121.756, "shear_modulus_gpa": 46.882, "failures": [], "structure_from_the_learned_potential": {"cubic_cell_side_angstrom": 10.798, "positions_angstrom": {"Hf": [[8.562, 8.291, 6.177], [8.699, 7.056, 2.407], [6.387, 1.973, 6.925], [5.482, 0.963, 10.206], [2.899, 3.381, 1.986], [6.482, 10.36, 4.706], [0.537, 8.952, 7.829], [8.744, 7.116, 9.496], [8.238, 3.722, 10.082], [0.689, 1.265, 9.862], [3.601, 0.153, 7.584]], "In": [[3.699, 4.553, 5.273], [3.078, 7.086, 7.255], [0.136, 8.692, 4.383], [5.984, 6.961, 4.526], [6.443, 8.987, 1.234], [3.063, 3.509, 8.263], [9.195, 1.097, 4.59], [9.076, 5.189, 4.882], [3.4, 8.967, 10.368], [8.743, 10.515, 9.139], [9.561, 2.494, 7.369], [1.768, 1.881, 5.111], [3.589, 6.66, 2.107], [5.787, 8.516, 7.952], [6.385, 5.156, 7.3], [6.739, 3.447, 3.81], [10.484, 3.579, 2.397], [0.169, 8.699, 0.589], [8.386, 1.055, 1.217], [3.176, 9.236, 4.821]], "O": [[5.05, 7.45, 0.761], [10.06, 8.717, 9.508], [1.603, 9.706, 3.37], [2.471, 0.12, 5.917], [1.364, 7.0, 8.769], [3.581, 5.137, 0.458], [5.394, 0.278, 6.375], [8.844, 3.212, 4.043], [6.702, 6.693, 8.813], [4.953, 1.78, 8.408], [8.455, 9.944, 4.698], [7.554, 3.477, 7.992], [4.06, 7.587, 3.85], [1.349, 4.376, 9.242], [6.883, 4.953, 10.775], [1.283, 2.114, 0.914], [10.745, 0.081, 8.395], [9.922, 7.2, 7.455], [4.678, 10.236, 0.886], [2.177, 5.226, 6.799], [9.92, 0.194, 0.149], [7.172, 10.393, 10.619], [7.118, 1.504, 4.987], [10.241, 9.473, 6.24], [7.134, 5.52, 3.48], [1.346, 4.639, 1.46], [7.035, 8.221, 3.086], [8.056, 0.956, 7.528], [2.35, 1.569, 8.709], [5.877, 3.68, 5.795], [2.312, 9.61, 8.598], [4.065, 8.913, 6.773], [9.386, 7.315, 4.561], [1.629, 10.259, 0.384], [8.962, 3.097, 1.093], [6.822, 0.393, 2.501], [4.881, 10.092, 9.093], [10.021, 8.592, 2.399], [10.202, 1.042, 2.762], [9.376, 5.235, 9.122], [4.776, 6.157, 6.138], [4.173, 7.378, 9.078], [4.745, 4.648, 8.624], [10.182, 4.333, 6.473], [4.719, 10.25, 3.766], [10.39, 6.647, 0.247], [3.565, 4.891, 3.249], [2.836, 1.333, 2.927], [9.82, 5.487, 2.894], [4.971, 2.747, 3.087], [4.273, 2.032, 0.667], [10.014, 2.544, 9.36], [6.528, 8.629, 5.831], [2.163, 7.572, 0.748], [10.666, 1.613, 5.879], [1.418, 3.239, 3.587], [7.126, 2.047, 10.376], [3.25, 2.79, 6.256], [7.897, 8.81, 8.152], [8.007, 7.623, 0.539], [1.61, 8.097, 5.955], [7.659, 6.272, 6.079]], "Sn": [[0.291, 5.503, 7.79], [1.219, 0.456, 2.107], [4.754, 0.883, 2.37], [5.22, 5.897, 10.173], [1.434, 5.824, 10.674]]}}, "structure_relaxed_by_dft": {"cubic_cell_side_angstrom": 10.775, "positions_angstrom": {"Hf": [[8.535, 8.272, 6.177], [8.629, 7.02, 2.426], [6.378, 1.961, 6.858], [5.473, 0.968, 10.163], [2.929, 3.383, 1.967], [6.468, 10.299, 4.641], [0.544, 8.937, 7.818], [8.721, 7.094, 9.486], [8.232, 3.705, 10.075], [0.717, 1.258, 9.855], [3.609, 0.161, 7.532]], "In": [[3.702, 4.514, 5.263], [3.07, 7.068, 7.231], [0.094, 8.708, 4.368], [5.939, 6.939, 4.52], [6.42, 8.974, 1.224], [3.07, 3.499, 8.255], [9.185, 1.091, 4.626], [9.075, 5.188, 4.889], [3.384, 8.949, 10.336], [8.723, 10.501, 9.112], [9.539, 2.508, 7.375], [1.775, 1.874, 5.093], [3.548, 6.644, 2.105], [5.771, 8.486, 7.925], [6.377, 5.137, 7.294], [6.744, 3.457, 3.753], [10.482, 3.573, 2.418], [0.139, 8.706, 0.597], [8.385, 1.045, 1.229], [3.14, 9.205, 4.797]], "O": [[5.026, 7.429, 0.781], [10.028, 8.708, 9.485], [1.572, 9.695, 3.346], [2.434, 0.104, 5.899], [1.369, 6.992, 8.747], [3.571, 5.101, 0.454], [5.386, 0.265, 6.328], [8.832, 3.217, 4.071], [6.692, 6.675, 8.812], [4.966, 1.773, 8.362], [8.455, 9.913, 4.685], [7.537, 3.451, 7.976], [4.015, 7.561, 3.85], [1.337, 4.355, 9.23], [6.874, 4.94, 10.774], [1.28, 2.148, 0.919], [10.728, 0.089, 8.397], [9.903, 7.184, 7.445], [4.661, 10.227, 0.854], [2.177, 5.188, 6.785], [9.945, 0.17, 0.205], [7.162, 10.367, 10.58], [7.088, 1.483, 4.923], [10.207, 9.471, 6.244], [7.119, 5.548, 3.436], [1.358, 4.668, 1.497], [6.98, 8.25, 3.111], [8.05, 0.947, 7.467], [2.372, 1.554, 8.702], [5.883, 3.68, 5.747], [2.32, 9.585, 8.562], [4.051, 8.892, 6.744], [9.35, 7.298, 4.554], [1.645, 10.257, 0.363], [8.929, 3.097, 1.128], [6.801, 0.361, 2.47], [4.876, 10.071, 9.052], [9.961, 8.571, 2.4], [10.196, 1.091, 2.792], [9.347, 5.209, 9.086], [4.76, 6.133, 6.143], [4.157, 7.348, 9.069], [4.753, 4.62, 8.625], [10.171, 4.329, 6.465], [4.682, 10.221, 3.737], [10.349, 6.637, 0.216], [3.608, 4.884, 3.244], [2.826, 1.336, 2.903], [9.795, 5.478, 2.882], [4.975, 2.742, 3.046], [4.256, 2.041, 0.64], [9.975, 2.508, 9.378], [6.509, 8.603, 5.813], [2.14, 7.565, 0.752], [10.665, 1.632, 5.895], [1.46, 3.265, 3.603], [7.124, 2.033, 10.351], [3.274, 2.743, 6.258], [7.881, 8.776, 8.146], [7.975, 7.612, 0.552], [1.579, 8.065, 5.941], [7.641, 6.254, 6.075]], "Sn": [[0.298, 5.493, 7.779], [1.204, 0.466, 2.089], [4.734, 0.876, 2.348], [5.209, 5.88, 10.169], [1.413, 5.814, 10.658]]}}, "run_times": ["melt and quench on the learned potential PET-MAD-S 1.6 (with VASP's single points, to correct its pressure), 6 runs (98 to 101 atoms): 3,109 to 9,901 s each on 16 vCPUs (AMD EPYC).", "r²SCAN+rVV10 relaxation in VASP, 6 runs (98 to 101 atoms): 657 to 5,988 s each on 16 vCPUs (AMD EPYC, Intel Xeon).", "r²SCAN response to a field in VASP, 4 runs (98 to 101 atoms): 1,472 to 2,408 s each on 16 vCPUs (AMD EPYC).", "r²SCAN+rVV10 force constants in VASP, 4 runs (98 to 101 atoms): 1,118 to 1,422 s each on 16 vCPUs (AMD EPYC).", "r²SCAN+rVV10 elastic constants in VASP, 6 runs (98 to 101 atoms): 1,334 to 2,093 s each on 16 vCPUs (AMD EPYC, Intel Xeon).", "HSE06 levels in VASP, 4 runs (98 to 101 atoms): 242 to 471 s each on 16 vCPUs (AMD EPYC).", "r²SCAN optical spectrum in VASP, 4 runs (98 to 101 atoms): 1,479 to 2,728 s each on 16 vCPUs (AMD EPYC, Intel Xeon)."]}